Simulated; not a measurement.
{"formula": "Mg2SnSiP4", "space_group": "I-4", "property": "effective masses", "method": {"name": "r²SCAN without spin–orbit coupling or phonons, as the bare bands' conductivity masses, averaged over each edge's carriers at 300 K", "program": "The DFT code and BoltzTraP2 26.3.1", "known_error": "In our tests against HSE06 with spin–orbit coupling, r²SCAN's mean masses were 8% off for the electrons of 12 semiconductors and 13% off for the holes of nine, which were mostly too light."}, "notes": ["A carrier's mass is the harmonic mean over directions.", "The distance to the next band is the least at one k-point, among the states within 0.1 eV of the edge.", "The remaining notes are on the crystal's structure and ground state.", "The gap in r²SCAN is typically 20 to 30% too narrow, by our tests."], "structure": {"cell": {"a": 5.801, "c": 10.884}, "sites": [["Mg", "2a", 0, 0, 0], ["Mg", "2c", 0, 0.5, 0.25], ["Sn", "2b", 0, 0, 0.5], ["Si", "2d", 0, 0.5, 0.75], ["P", "8g", 0.2286, 0.2731, 0.866]], "relaxed_in": "r²SCAN", "starting_structure": "a calculated one from the Open Quantum Materials Database"}, "values": {"electron_mass_mₑ": 0.58, "electron_masses_by_direction_mₑ": {"in the ab plane": 0.65, "along c": 0.49}, "electron_density_of_states_mass_mₑ": 0.96, "effective_density_of_conduction_states_at_300_K_per_cm3": 2.4e+19, "conduction_bottom_at": "Γ", "distance_to_the_next_conduction_band_eV": 0.16, "hole_mass_mₑ": 0.76, "hole_masses_by_direction_mₑ": {"in the ab plane": 0.82, "along c": 0.67}, "hole_density_of_states_mass_mₑ": 1.4, "effective_density_of_valence_states_at_300_K_per_cm3": 4.4e+19, "valence_top_at": "Γ", "distance_to_the_next_valence_band_eV": 0.02}, "ground_state": {"method": "r²SCAN", "program": "dft", "energy_above_hull_meV_per_atom": 4, "magnetic_order": "none"}, "run_times": {"this_property": ["r²SCAN single point with band energies (8 atoms, 4×4×4 k-mesh, bands at 48 k-points): 8 s on 4 vCPUs (AMD EPYC).", "r²SCAN single point with band energies, 5 runs (8 atoms, 4×4×4 k-mesh): from 7 s (bands at 266 k-points) to 23 s (bands at 320 k-points) on 16 vCPUs, summing to 55 s.", "BoltzTraP2, band interpolation and Boltzmann transport (8 atoms, 6 bands, 833 irreducible k-points): 33 s on 4 vCPUs (AMD EPYC).", "Together these used 17 vCPU-minutes."]}}